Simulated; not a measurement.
{"formula": "NiCuAu4", "space_group": "C2/m", "property": "electric field gradients and quadrupole couplings", "method": {"name": "r²SCAN", "program": "our DFT code", "known_error": "These runs use our DFT code's usual PAW data, as the ground state did."}, "notes": ["The gradients are for atoms at rest. Vzz is the tensor's principal value of largest size. A coupling is the size of eQVzz/h, for the isotope's tabulated quadrupole moment Q (Stone, IAEA, INDC(NDS)-0833, 2021). A site's number counts its element's sites in the structure's order.", "Spin–orbit coupling is left out, which can move the gradients at and beside Au. In our tests it moved some heavy elements' by next to nothing, and Bi's in Bi₂Se₃ by over half.", "The gradients are those of the magnetic state, whose order, uneven filling of the orbitals or slight distortion can give a site a gradient or an asymmetry that the structure's symmetry forbids. Where it makes a site's atoms differ, the largest is given. An NQR line leaves out the hyperfine field of that order, which would split it.", "The remaining notes are on the crystal's structure and ground state.", "r²SCAN can give a metal moments that are too large, or that the real one lacks, and can choose the wrong order."], "caution": "Some of these results are doubtful; see the notes after them.", "structure": {"cell": {"a": 14.031, "b": 2.856, "c": 4.99, "beta": 110.29}, "sites": [["Ni", "2a", 0, 0, 0], ["Cu", "2d", 0, 0.5, 0.5], ["Au", "4i", 0.1565, 0, 0.8217], ["Au", "4i", 0.3443, 0, 0.6803]], "relaxed_in": "r²SCAN", "starting_structure": "a calculated one from the Alexandria database"}, "values": {"sites": {"Ni": {"Vzz_1e21_V_per_m2": -4.98, "asymmetry": 0.11, "isotope": "61Ni", "quadrupole_coupling_size_MHz": 19.5, "highest_NQR_line_MHz": 9.77}, "Cu": {"Vzz_1e21_V_per_m2": -2.01, "asymmetry": 0.43, "isotope": "63Cu", "quadrupole_coupling_size_MHz": 10.7, "highest_NQR_line_MHz": 5.5}, "Au1": {"Vzz_1e21_V_per_m2": 5.59, "asymmetry": 0.18, "Vzz_axis": "at 37° to its shortest bond (to Cu)", "isotope": "197Au", "quadrupole_coupling_size_MHz": 74.0, "highest_NQR_line_MHz": 37.2}, "Au2": {"Vzz_1e21_V_per_m2": 4.03, "asymmetry": 0.08, "Vzz_axis": "at 35° to its shortest bond (to Cu)", "isotope": "197Au", "quadrupole_coupling_size_MHz": 53.3, "highest_NQR_line_MHz": 26.7}}}, "ground_state": {"method": "r²SCAN", "program": "our DFT code", "energy_above_hull_meV_per_atom": 89, "magnetic_order": "ferromagnetic", "kind_of_order_is_decided_in_this_method": false}, "notes_on_the_results": {"notes": ["By Löwdin's projections in our DFT code, Au1's d orbitals hold 9.76 electrons, and dxy + dx²−y² − (dxz + dyz)/2 − dz² is 0.00, with z along the axis of Vzz; Au2's d orbitals hold 9.75 electrons, and dxy + dx²−y² − (dxz + dyz)/2 − dz² is +0.01, with z along the axis of Vzz. These counts move charge from anions to cations, so they compare only between sites with like neighbours, and to about 0.03 electron. A positive imbalance makes Vzz more positive, but uneven p orbitals, which aren't counted, often outweigh it.", "The gradient at Au1 and Au2 is less sure than the known error says. Those of linear gold(I) were 11 to 38% too small, and those of square-planar gold(III) up to 1.9 mm/s off, most of all where the measured one is near zero.", "The gradient at Ni is less sure than the known error says. In our repeats of gradients over 0.3 × 10²¹ V/m² that passed our other checks, our DFT code's and VASP's sizes differed by over a quarter at 17 of 48 sites of Ni, against 4% of the sites of most other elements.", "At Ni and Cu, a coarser mesh of k-points may change the gradient by up to a quarter, or by 0.04 × 10²¹ V/m² where it is small.", "The remaining notes are on the crystal's structure and ground state.", "The magnetic order is undecided, since the lowest states are too close to rank with confidence."]}, "run_times": {"this_property": ["Our DFT code, r²SCAN single point with electric field gradients (6 atoms, 4,200 k-points, spin-polarised): 3.1 min on 16 vCPUs (Intel Xeon).", "Our DFT code, r²SCAN single point with electric field gradients on a coarser k-mesh as a check (6 atoms, 2,112 k-points, spin-polarised): 90 s on 16 vCPUs (Intel Xeon).", "Our DFT code, r²SCAN single point (6 atoms, 972 k-points, spin-polarised): 1.9 min on 16 vCPUs (Intel Xeon).", "Together these used 1.7 vCPU-hours."]}}